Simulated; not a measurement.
{"formula": "Rb2PdRh2S4", "space_group": "Fmmm", "property": "a calculation that gave no result", "of": {"calculation": "magnetocrystalline anisotropy", "settings": {"functional": "r2SCAN", "self-consistent": false}}, "method": {"name": "magnetocrystalline anisotropy, for the crystal as relaxed in r²SCAN", "program": "dft"}, "notes": ["The remaining notes are on the crystal's structure and ground state.", "r²SCAN can choose the wrong magnetic order, or give one to a crystal that really has none."], "caution": "The crystal's structure or ground state is in some doubt; see the notes after the results.", "structure": {"cell": {"a": 6.006, "b": 10.578, "c": 13.76}, "sites": [["Rb", "8i", 0, 0, 0.3418], ["Pd", "4a", 0, 0, 0], ["Rh", "8e", 0.25, 0.25, 0], ["S", "16m", 0, 0.1666, 0.1133]], "relaxed_in": "r²SCAN", "starting_structure": "a calculated one from the Open Quantum Materials Database"}, "ground_state": {"method": "r²SCAN", "program": "dft", "energy_above_hull_meV_per_atom": 27, "magnetic_order": "antiferromagnetic"}, "notes_on_the_results": {"notes": ["The anisotropy is not settled, since the spins' response to spin–orbit coupling could not be solved in second variation. Self-consistent runs, which don't need that response, weren't made.", "The remaining notes are on the crystal's structure and ground state.", "Calculated moments can open a gap as narrow as this crystal's in one that is really a metal, as r²SCAN's do in TaSe₂, though a real gap may also be wider.", "The ground state leaves out spin–orbit coupling, which is strong on Rh, and can change or remove the moments, and with them the order and any gap."]}, "run_times": {"this_calculation": ["r²SCAN single point with force-theorem magnetic anisotropy, stopped by an error (18 atoms, 50 k-points, spin-polarised): 84 s on 16 vCPUs (Intel Xeon).", "r²SCAN single point (18 atoms, 50 k-points, spin-polarised): 2.0 min on 4 vCPUs (Intel Xeon).", "pymatgen, Ewald sums of magnetic dipoles: 2 s on 4 vCPUs (Intel Xeon).", "Together these used 30 vCPU-minutes."]}}